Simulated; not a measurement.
{"formula": "C12H9Cl4N2O2", "space_group": "P-1", "property": "electric field gradients and quadrupole couplings", "method": {"name": "r²SCAN+rVV10", "program": "dft", "known_error": "In our tests on 74 crystals, 83 quadrupole couplings of various elements lay typically 10% from the measured ones, and within 25% four times in five, though small ones can be far off."}, "notes": ["The gradients are for atoms at rest. Vzz is the tensor's principal value of largest size. A coupling is the size of eQVzz/h, for the isotope's tabulated quadrupole moment Q (Stone, IAEA, INDC(NDS)-0833, 2021). A site's number counts its element's sites in the structure's order.", "Our tests had no ²H, and no ¹⁴N in a molecule. Where water or a CH₃, NH₃ or NH₄ group turns, a measured coupling is an average, and can be far smaller."], "caution": "Some of these results are doubtful; see the notes after them.", "values": {"sites": {"C1": {"Vzz_1e21_V_per_m2": 3.29, "asymmetry": 0.15}, "C2": {"Vzz_1e21_V_per_m2": -2.23, "asymmetry": 0.08}, "C3": {"Vzz_1e21_V_per_m2": -2.57, "asymmetry": 0.04}, "C4": {"Vzz_1e21_V_per_m2": 2.95, "asymmetry": 0.31}, "C5": {"Vzz_1e21_V_per_m2": 2.81, "asymmetry": 0.77}, "C6": {"Vzz_1e21_V_per_m2": 4.35, "asymmetry": 0.15}, "C7": {"Vzz_1e21_V_per_m2": 3.02, "asymmetry": 0.81}, "C8": {"Vzz_1e21_V_per_m2": 2.24, "asymmetry": 0.12}, "C9": {"Vzz_1e21_V_per_m2": 3.21, "asymmetry": 0.58}, "C10": {"Vzz_1e21_V_per_m2": 3.02, "asymmetry": 0.76}, "C11": {"Vzz_1e21_V_per_m2": 2.59, "asymmetry": 0.24}, "C12": {"Vzz_1e21_V_per_m2": 3.22, "asymmetry": 0.54}, "H1": {"Vzz_1e21_V_per_m2": 2.93, "asymmetry": 0.05, "isotope": "2H", "quadrupole_coupling_size_MHz": 0.202, "highest_NQR_line_MHz": 0.154}, "H2": {"Vzz_1e21_V_per_m2": 2.75, "asymmetry": 0.12, "isotope": "2H", "quadrupole_coupling_size_MHz": 0.19, "highest_NQR_line_MHz": 0.149}, "H3": {"Vzz_1e21_V_per_m2": 2.73, "asymmetry": 0.08, "isotope": "2H", "quadrupole_coupling_size_MHz": 0.189, "highest_NQR_line_MHz": 0.146}, "H4": {"Vzz_1e21_V_per_m2": 2.74, "asymmetry": 0.07, "isotope": "2H", "quadrupole_coupling_size_MHz": 0.189, "highest_NQR_line_MHz": 0.145}, "H5": {"Vzz_1e21_V_per_m2": 2.86, "asymmetry": 0.12, "isotope": "2H", "quadrupole_coupling_size_MHz": 0.198, "highest_NQR_line_MHz": 0.154}, "H6": {"Vzz_1e21_V_per_m2": 2.58, "asymmetry": 0.1, "isotope": "2H", "quadrupole_coupling_size_MHz": 0.178, "highest_NQR_line_MHz": 0.138}, "H7": {"Vzz_1e21_V_per_m2": 3.25, "asymmetry": 0.21, "isotope": "2H", "quadrupole_coupling_size_MHz": 0.224, "highest_NQR_line_MHz": 0.18}, "H8": {"Vzz_1e21_V_per_m2": 2.79, "asymmetry": 0.1, "isotope": "2H", "quadrupole_coupling_size_MHz": 0.193, "highest_NQR_line_MHz": 0.15}, "H9": {"Vzz_1e21_V_per_m2": 3.17, "asymmetry": 0.21, "isotope": "2H", "quadrupole_coupling_size_MHz": 0.219, "highest_NQR_line_MHz": 0.176}, "O1": {"Vzz_1e21_V_per_m2": -16.1, "asymmetry": 0.17, "isotope": "17O", "quadrupole_coupling_size_MHz": 9.96, "highest_NQR_line_MHz": 2.97}, "O2": {"Vzz_1e21_V_per_m2": -14.4, "asymmetry": 0.53, "isotope": "17O", "quadrupole_coupling_size_MHz": 8.91, "highest_NQR_line_MHz": 2.55}, "N1": {"Vzz_1e21_V_per_m2": -1.3, "asymmetry": 0.21, "isotope": "14N", "quadrupole_coupling_size_MHz": 0.643, "highest_NQR_line_MHz": 0.515}, "N2": {"Vzz_1e21_V_per_m2": -7.97, "asymmetry": 0.36, "isotope": "14N", "quadrupole_coupling_size_MHz": 3.94, "highest_NQR_line_MHz": 3.3}, "Cl1": {"Vzz_1e21_V_per_m2": 36.0, "asymmetry": 0.2, "Vzz_axis": "towards a neighbouring C", "isotope": "35Cl", "quadrupole_coupling_size_MHz": 71.0, "highest_NQR_line_MHz": 35.8}, "Cl2": {"Vzz_1e21_V_per_m2": 35.8, "asymmetry": 0.15, "Vzz_axis": "towards a neighbouring C", "isotope": "35Cl", "quadrupole_coupling_size_MHz": 70.8, "highest_NQR_line_MHz": 35.5}, "Cl3": {"Vzz_1e21_V_per_m2": 35.8, "asymmetry": 0.21, "Vzz_axis": "towards a neighbouring C", "isotope": "35Cl", "quadrupole_coupling_size_MHz": 70.8, "highest_NQR_line_MHz": 35.7}, "Cl4": {"Vzz_1e21_V_per_m2": 35.9, "asymmetry": 0.17, "Vzz_axis": "towards a neighbouring C", "isotope": "35Cl", "quadrupole_coupling_size_MHz": 70.9, "highest_NQR_line_MHz": 35.6}}}, "structure": {"cell": {"a": 6.943, "b": 9.441, "c": 10.986, "alpha": 106.99, "beta": 89.33, "gamma": 109.43}, "sites": [["C", "2i", 0.0112, 0.1918, 0.4607], ["C", "2i", 0.0349, 0.5702, 0.3419], ["C", "2i", 0.1392, 0.2526, 0.573], ["C", "2i", 0.1433, 0.7515, 0.5534], ["C", "2i", 0.1747, 0.6325, 0.4511], ["C", "2i", 0.2487, 0.4376, 0.7867], ["C", "2i", 0.2649, 0.0595, 0.9769], ["C", "2i", 0.2812, 0.9087, 0.9731], ["C", "2i", 0.2945, 0.1803, 0.0881], ["C", "2i", 0.31, 0.8921, 0.0986], ["C", "2i", 0.3505, 0.1701, 0.2111], ["C", "2i", 0.3432, 0.0142, 0.2095], ["H", "2i", 0.0385, 0.1014, 0.3835], ["H", "2i", 0.0375, 0.4722, 0.2615], ["H", "2i", 0.1659, 0.3895, 0.8586], ["H", "2i", 0.2376, 0.7953, 0.6435], ["H", "2i", 0.2651, 0.2149, 0.5887], ["H", "2i", 0.29, 0.5652, 0.8176], ["H", "2i", 0.337, 0.4807, 0.3908], ["H", "2i", 0.384, 0.4039, 0.7701], ["H", "2i", 0.4289, 0.628, 0.5387], ["O", "2i", 0.2648, 0.8017, 0.8712], ["O", "2i", 0.3868, 0.2838, 0.3117], ["N", "2i", 0.1139, 0.371, 0.6671], ["N", "2i", 0.3299, 0.5786, 0.458], ["Cl", "2i", 0.1962, 0.0751, 0.8333], ["Cl", "2i", 0.2617, 0.353, 0.0884], ["Cl", "2i", 0.2883, 0.706, 0.1], ["Cl", "2i", 0.3659, 0.9862, 0.3562]], "relaxed_in": "r²SCAN+rVV10", "starting_structure": "a measured one from the Crystallography Open Database"}, "ground_state": {"method": "r²SCAN+rVV10", "program": "dft", "energy_above_hull_meV_per_atom": 302, "magnetic_order": "none"}, "notes_on_the_results": {"notes": ["By Löwdin's projections, Cl1's p orbital along the axis of Vzz holds 1.27 electrons, and the two across it 1.93 each on average; Cl2's p orbital along the axis of Vzz holds 1.27 electrons, and the two across it 1.93 each on average; Cl4's p orbital along the axis of Vzz holds 1.27 electrons, and the two across it 1.93 each on average. These counts move charge from anions to cations, so they compare only between sites with like neighbours, and to about 0.03 electron. In our tests such counts followed large changes of a gradient, but not always those of about 10%.", "Where the asymmetry is near 1, Vzz's sign and axis say little.", "The remaining notes are on the crystal's structure and ground state.", "Its volume ends 5% smaller than in the measured structure from which it began. The calculation leaves out thermal and zero-point expansion.", "In our tests on crystals of molecules, so narrow a gap in r²SCAN+rVV10 was typically 25 to 40% narrower than HSE06's, which may itself be too narrow."]}, "run_times": {"this_property": ["r²SCAN+rVV10 single point with electric field gradients (58 atoms, 72 k-points): 31 s on 16 vCPUs (AMD EPYC).", "r²SCAN+rVV10 single point (58 atoms, 72 k-points): 49 s on 16 vCPUs (AMD EPYC).", "Together these used 21 vCPU-minutes."]}}